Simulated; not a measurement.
{"formula": "Ni4ZnSb", "space_group": "C2/m", "property": "orbital make-up of the electronic states", "method": {"name": "r²SCAN, with Löwdin's projections of the states", "program": "our DFT code", "known_error": "In our tests on 61 crystals, our DFT code and VASP agreed within 0.05 eV on a centre and 1 point on a share nine times in ten, but another choice of orbitals often changes a share by 10 to 60% of itself, and typically moves a centre by 0.1 eV, or by 0.3 for an early metal's d and 0.7 for a metal's p."}, "notes": ["Our DFT code projects the states on free atoms' orbitals, made orthogonal by Löwdin's method, and our own script averages over energy, so counts and shares are approximate.", "A shell's centre is the mean energy of the middle 80% of its filled states, over all its element's atoms, and its marks are the means around their 10% and 90% points. Its count includes its share of the bonds, so a formally empty shell has one too.", "In our tests against measurement (in arXiv:1505.05245 and arXiv:2007.11150), r²SCAN put the d states of Zn and Cd 1.6 to 3.2 eV too high.", "Energies are from the Fermi level, and states are counted down to −12 eV, or −17 for Zn 3d, Sb 5s and Sb 5p. A shell may have gaps between its marks, so its centre is a mean and needn't be a level. Weight in a distant band can pull a mark far out, and the centre too.", "Densities of states are of both spins, and are converged to about 5%, except beside narrow peaks and in dips. Those at the Fermi level are averaged over about 0.1 eV, so beside a steep edge they take in its tail.", "The rest of the states lies in shells that aren't named, such as most elements' outer s, or in no orbital, as between the atoms. Most metals' empty p shells aren't projected on, so their neighbours' counts and shares take in part of that weight.", "These states are calculated without spin–orbit coupling, which would split Sb 5p."], "structure": {"cell": {"a": 4.409, "b": 7.856, "c": 4.399, "beta": 102.99}, "sites": [["Ni", "4g", 0, 0.33, 0], ["Ni", "4h", 0, 0.1658, 0.5], ["Zn", "2a", 0, 0, 0], ["Sb", "2d", 0, 0.5, 0.5]], "relaxed_in": "r²SCAN", "starting_structure": "a calculated one from the Alexandria database"}, "values": {"filled_shells": {"Ni 3d": {"electrons_per_atom": 9.0, "centre_eV": -1.77, "lower_mark_eV": -3.5, "upper_mark_eV": -0.5}, "Zn 3d": {"electrons_per_atom": 10.0, "centre_eV": -7.63, "lower_mark_eV": -7.9, "upper_mark_eV": -7.0}, "Sb 5s": {"electrons_per_atom": 1.6, "centre_eV": -11.23, "lower_mark_eV": -12.4, "upper_mark_eV": -5.4}, "Sb 5p": {"electrons_per_atom": 3.7, "centre_eV": -5.39, "lower_mark_eV": -7.9, "upper_mark_eV": -2.0}}, "states_at_the_fermi_level_per_eV_per_atom": 0.62, "mean_states_per_eV_per_atom_in_ranges_from_the_fermi_level": {"−1.5 to 0 eV": 1.84, "−0.3 to 0 eV": 0.72, "0 to 0.3 eV": 0.55, "0 to 1.5 eV": 0.4}, "shares_at_the_fermi_level_percent": {"Ni 3d": 76, "Sb 5p": 10, "Sb 5s": 2, "the rest": 13}, "states_at_the_fermi_level_per_eV_per_atom_of_its_element": {"Ni 3d": 0.7, "Zn 3d": 0.014, "Sb 5s": 0.06, "Sb 5p": 0.36}}, "ground_state": {"method": "r²SCAN", "program": "our DFT code", "energy_above_hull_meV_per_atom": 112, "magnetic_order": "none"}, "notes_on_the_results": {"notes": ["Within 1.5 eV of the Fermi level the density of states, per eV and atom and averaged over about 0.1 eV, is highest (2.70) at −0.65 eV. It stays above half of that from −2.12 to −0.38 eV, which reaches beyond those 1.5 eV. Within 1.5 eV of the Fermi level it is lowest (0.29) at +1.05 eV."]}, "run_times": {"this_property": ["Our DFT code, r²SCAN single point with density of states (6 atoms, 800 k-points, 4,335-point k-mesh for the density of states): 19 s on 16 vCPUs (AMD EPYC)."]}}